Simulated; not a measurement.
{"formula": "Rb2WF7", "space_group": "C2/c", "property": "electric field gradients and quadrupole couplings", "method": {"name": "r²SCAN+U (U = 3 eV on W)", "program": "dft", "known_error": "In our tests on 74 crystals, none a known magnet or with a U, 83 quadrupole couplings lay typically 10% from the measured ones, but small ones can be far off, and in four salts with nearly degenerate d orbitals Fe's Mössbauer splittings were mostly 1.6 to 3 times too large."}, "notes": ["The gradients are for atoms at rest. Vzz is the tensor's principal value of largest size. A coupling is the size of eQVzz/h, for the isotope's tabulated quadrupole moment Q (Stone, IAEA, INDC(NDS)-0833, 2021). A site's number counts its element's sites in the structure's order.", "Spin–orbit coupling is left out, which can move the gradients at and beside W. In our tests it moved some heavy elements' by next to nothing, and Bi's in Bi₂Se₃ by over half.", "We haven't compared a gradient at W with measurement, so the known error doesn't cover it.", "The gradients are those of the magnetic state, whose order, uneven filling of the orbitals or slight distortion can give a site a gradient or an asymmetry that the structure's symmetry forbids. Where it makes a site's atoms differ, the largest is given. An NQR line leaves out the hyperfine field of that order, which would split it.", "The remaining notes are on the crystal's structure and ground state.", "The gap in r²SCAN+U may be too narrow, but a U on Mo or W can also open a gap in a crystal that is really a metal.", "The magnetic orders were compared without spin–orbit coupling, which is strong on W, and can change which is lowest.", "r²SCAN+U can choose the wrong magnetic order, or give one to a crystal that really has none.", "A U can give moments to a compound with one d electron that really has none, as it does the metal SrVO₃, and VO₂, whose ions really pair."], "caution": "Some of these results are doubtful; see the notes after them.", "values": {"sites": {"Rb": {"Vzz_1e21_V_per_m2": -4.79, "asymmetry": 0.99, "isotope": "87Rb", "quadrupole_coupling_size_MHz": 15.5, "highest_NQR_line_MHz": 8.9}, "W": {"Vzz_1e21_V_per_m2": 22.9, "asymmetry": 0.49}, "F1": {"Vzz_1e21_V_per_m2": 12.1, "asymmetry": 0.3}, "F2": {"Vzz_1e21_V_per_m2": 11.9, "asymmetry": 0.41}, "F3": {"Vzz_1e21_V_per_m2": 8.56, "asymmetry": 0.54}, "F4": {"Vzz_1e21_V_per_m2": 10.9, "asymmetry": 0.76}}}, "structure": {"cell": {"a": 13.977, "b": 6.606, "c": 10.189, "beta": 133.74}, "sites": [["Rb", "8f", 0.1568, 0.1717, 0.2395], ["W", "4e", 0, 0.7037, 0.25], ["F", "4e", 0, 0.401, 0.25], ["F", "8f", 0.0809, 0.0513, 0.9091], ["F", "8f", 0.1002, 0.3003, 0.6821], ["F", "8f", 0.1556, 0.3823, 0.99]], "relaxed_in": "r²SCAN+U (U = 3 eV on W)", "starting_structure": "a calculated one from the Alexandria database"}, "ground_state": {"method": "r²SCAN+U", "program": "dft", "energy_above_hull_meV_per_atom": 18, "magnetic_order": "ferromagnetic", "kind_of_order_is_decided_in_this_method": false}, "notes_on_the_results": {"notes": ["Where the asymmetry is near 1, Vzz's sign and axis say little.", "The remaining notes are on the crystal's structure and ground state.", "The crystal lies 18 meV per atom above another structure of this formula, one built by analogy with a form of Rb₂TaF₇, in space group Pmmn.", "The magnetic order is undecided, since the lowest states are too close to rank with confidence.", "The gap depends on the order: in r²SCAN+U and on the same k-points, another state, with opposed spins and no net moment, has a gap that is 0.05 eV wider.", "The electrons with a U may settle in several states, and this is the lowest that a search found in this cell."]}, "run_times": {"this_property": ["r²SCAN+U single point with electric field gradients (20 atoms, 108 k-points, spin-polarised): 57 s on 16 vCPUs (Intel Xeon)."]}}